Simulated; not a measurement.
{"film": "amorphous In–Ga–Zn oxide (In:Ga:Zn = 1:1:2)", "defect": "one added H", "series": "Added H atoms in amorphous In–Ga–Zn oxide (In:Ga:Zn = 1:1:2), from site to site", "method": "Plane-wave PAW DFT in our DFT code, at the one k-point (¼, ¼, ¼) and at the film's own fixed lattice. r²SCAN found the structures, with the middle of a smooth cutoff at 330 eV in the searches and then at 540 eV. HSE06, DD-PBE0 and HISS are single points at those structures, at 510 eV. DD-PBE0 has 1/ε∞ = 0.28 of exact exchange, by the film's calculated ε∞, and HISS is a double range-separated hybrid. An even number of electrons was relaxed without spin, and then tested for a lower magnetic state in r²SCAN, but in the hybrids only at saddles with a narrow gap. \"HSE06, relaxed\" is no single point, but has each structure converged again in HSE06. At each charge DFT relaxed starting structures about the site, and for a full shell that stayed there a learned potential proposed more. The lowest form at the site was taken, which needn't be the lowest in the cell. Where hops were searched, it then settled, step by step, into any lower minimum that it reaches with its electrons kept, either over less than 0.2 eV or, if that minimum is no hop away, by a way no higher than its lowest hop. Values are for the settled form unless they say otherwise. H was searched throughout one sphere, of radius 3.5 Å about an O, so its forms lie at different places. At +1 it's a hydroxyl. At −1 it was searched as H⁻ on metal, and separately as a hydroxyl beside two electrons that metals trap within 4.2 Å of the H, and a level takes the lower of those in each method unless it says otherwise. That second search mostly began by drawing two metals together as the O between them made way. It had no learned potential, hops or settling, so how fast its form arises is unknown, and charge 0 wasn't started from it. A formation energy has the Fermi level at the conduction edge, counts O from ½O₂ and H from ½H₂ at rest, and has Kumagai and Oba's correction for a charge's images. A level (q/q′) is the Fermi level at which those charges tie. Levels are counted from the same method's conduction edge in the perfect cell, with its atoms at rest, so a negative one is in the gap and a positive one in the band. That edge is at Γ, from a 2×2×2 mesh. Electrons that spread over more than a quarter of the atoms are the band's, and give no value. Atoms' shares and charges, lengths and harmonic wavenumbers are r²SCAN's. A free energy adds the ideal gas and three modes for each atom that comes or goes, and no other change in the film's vibrations or edges. To see whether the glass itself had relaxed, each full shell's form was undone, with any missing O put back in the best of up to 25 holes. A form one hop away wasn't, and may include such a gain. It's the end of one of the lowest few hops, and others may end lower. In, Ga and Zn count as bonded to O within 2.65, 2.35 and 2.5 Å, and to H within 2.45, 2.2 and 2.25. A bond to O is broken or made if it passes that by 0.15 Å on both sides. Coordinates are in Å from the O, the vacant site, the H or the middle of two H.", "film's_making": "The film is modelled by 8 cubic, periodic and stoichiometric cells of 162 atoms, with no surface and no hydrogen of their own. A learned potential cooled each from a melt, at 30 K/ps from 1,900 to 700 K, at no pressure. Most compositions were cooled more slowly, but those like this one then tend to crystallise. r²SCAN relaxed the cells to zero pressure, though a cube keeps a shear stress of about 1 GPa, and aged them: it put a vacancy (neutral, and +2) or a proton at each O, or a hydride beside each metal atom, relaxed, undid that and relaxed again, and kept any form that was over 0.04 eV lower with no O–O or metal–metal bond. A wider search can still find lower ones. A sputtered or ALD film isn't made so, and its structure may differ.", "known_errors": "At 34 sites r²SCAN's search was repeated with twice the effort and another seed. Of their 60 forms, 49 kept their energy within 0.05 eV. Seven came out lower, by up to 0.4 eV (about 30% of r²SCAN's gap), and four higher, by up to 0.75. Forms in five compositions were relaxed again in cells eight times as large, in r²SCAN at the lower cutoff and with no new search. Some bare vacancies then gave their electrons to the band, and fell by 0.4 to 1.5 eV (30% of r²SCAN's gap or more), so the small cell can hold forms that a film wouldn't. They were all three neutral ones whose filled level lay within 0.3 eV of the conduction edge, three of 13 from there to 0.7, and seven of nine at +1 within 0.6, but none of 13 deeper forms. With electrons kept at the defect, 39 levels moved by 0.05 eV (root mean square; 4% of that gap), and 81 formation energies by 0.06, but 20 others, in which more than five atoms move over 0.5 Å, by 0.18 (15%). At the same structures, 16 r²SCAN levels differed in VASP by 0.04 eV, and 40 formation energies by 0.07 (root mean squares; 3 and 5% of the gap). From each method's conduction edge, 29 levels lay on average 0.57 eV higher in r²SCAN than in the RPA with G₀W₀'s edge, and 0.40 higher in HSE06 (19 and 14% of G₀W₀'s gap). DD-PBE0's and HISS's differed from the RPA's by 2 and 5% of it (root mean squares), though their gaps are 17% wider. Those tests were made before the hydroxyl was searched at −1. With about twice the starts its energy stayed within 0.05 eV at 17 of 24 sites, fell at six, by up to 0.3 eV (about 25% of r²SCAN's gap), and rose at one, by 0.4. A site then also starts from the whole cell's other minima, which lowered about one in eight, by a median of 0.3 eV and up to 1.2. Others may be missed by as much. In cells eight times as large, 20 forms with two electrons trapped beside one H were relaxed again too. Five of the nine whose filled level lay over r²SCAN's conduction edge or within 0.3 eV of it gave them to the band, but none of 11 deeper ones. With their electrons kept, their levels moved by 0.05 eV (root mean square; 3% of r²SCAN's gap). With the hydroxyl, 13 r²SCAN levels differed in VASP by 0.02 eV (2% of the gap), and 11 lay on average 0.57 eV over the RPA's, HSE06's 0.36 over, DD-PBE0's 0.04 under and HISS's 0.06 over (19, 12, 1 and 2% of G₀W₀'s gap). The correction for images puts its whole charge at the H, which by a model of two point charges lowers its level by about 0.02 eV.", "lab_check": "We found no measured thermodynamic level or formation energy of this defect in an amorphous film, so those and their trends with composition are unchecked. r²SCAN and HSE06 make H a shallow donor in crystalline ZnO, In₂O₃ and β-Ga₂O₃, as H or muonium is observed to be, while DD-PBE0 and HISS put its (+1/−1) level 0.3 eV under β-Ga₂O₃'s conduction edge. In dense amorphous InGaZnO₄ each method makes the lowest H⁺ stabler than the lowest H⁻ up to the conduction edge, in all eight cells, and in HSE06 no neutral atom was stable at any of 58 sites, as measured carriers and muons imply. A hydroxyl beside two trapped electrons, which was searched after that check, is stabler than the cell's lowest H⁺ at the edge in one of them in DD-PBE0 and HISS, and in none in r²SCAN or HSE06. With no bar set, H⁻'s filled level there (at the 50 or so sites where it stood out from the valence band) was on average 27% shallower in HSE06 than a measured state that grows with H but may be OH's, and 3 to 6% deeper in HISS and DD-PBE0. Five of hydrogen's harmonic wavenumbers in crystalline ZnO and In₂O₃ were 5.3% from measured ones in r²SCAN (root mean square, with the stretches' anharmonicity taken out), which just misses our bar of 5%. HSE06's gap of amorphous InGaZnO₄ is 21% under measured ones, and DD-PBE0's and HISS's are 8 to 9% over.", "cell": {"atoms": "In18 Ga18 Zn36 O90", "side_Å": 12.91, "film's_density_g/cm³": 5.67}, "site": "cell 7, site 108, an O that was chosen at random, apart from its cell's others, but its defect then led to a lower form of the cell, in which it needn't be a typical one", "cell's_gap_eV": {"r²SCAN": 1.44, "HSE06": 2.58, "DD-PBE0": 3.57, "HISS": 3.48, "HSE06, relaxed": 2.63}, "calculated_static_permittivity_in_the_correction": 11.5, "charges": [{"charge": "+1", "starting_structures": "55, of which 10 went to another place or bonding", "hydrogen_is": "a hydroxyl", "hydrogen": [{"nearest_O_Å": 0.97, "next_O_Å": 2.43, "between_those_O_Å": 3.25, "nearest_O's_metals": "In at 2.18 Å (6 O), In at 2.19 Å (6 O)", "Bader_charge_e": 0.58}], "from_the_chosen_site_Å": 2.56, "film's_change": {"furthest_move": "O by 1.03 Å", "move_over_0.5_Å": "2 O and 1 In", "bonds_broken": "2 In–O", "bonds_made": "2 In–O"}, "atoms_within_3.5_Å_xyz": "H 0.00 0.00 0.00; O 0.84 0.11 -0.46; O -2.38 0.40 -0.28; O -0.89 -1.18 2.09; In 1.06 2.08 -1.37; In 2.73 0.39 0.61; O -0.83 -1.48 -2.31; Zn -0.01 -2.61 1.22; Zn -0.23 0.39 2.88; Ga -2.46 -0.76 -1.68; O 1.90 0.49 2.61; O 1.97 2.52 0.68; Zn -2.29 2.32 -0.76; O -0.69 3.20 -1.21", "H's_wavenumbers_cm⁻¹": [3674, 830, 662], "formation_energy_eV": {"r²SCAN": -1.22, "HSE06": -0.99, "DD-PBE0": -0.58, "HISS": -0.67, "HSE06, relaxed": -0.94}, "of_which_the_images'_correction_in_r²SCAN_eV": 0.09, "to_add_for_a_free_energy_eV": {"for its H, against 0.05 bar of H₂": {"100 °C": 0.44}}}, {"charge": "0", "searched_without": "any start from the hydroxyl beside trapped electrons, which with one electron may be a form too, and the lowest", "starting_structures": "2, of which 2 gave electrons to the conduction band", "no_form": "r²SCAN found none here, and the hybrids weren't tried."}, {"charge": "−1", "searched_as": "H⁻ on metal", "starting_structures": "46, of which 11 went to another place or bonding and 3 gave electrons to the conduction band", "hydrogen_is": "H on metal", "hydrogen": [{"nearest_O_Å": 2.361, "its_metals": "Zn at 1.61 Å (3 O), Ga at 1.76 Å (4 O)", "Bader_charge_e": -0.46}], "from_the_chosen_site_Å": 3.47, "film's_change": {"furthest_move": "Zn by 1.37 Å", "move_over_0.5_Å": "3 Zn, 5 O and 1 In", "bonds_broken": "2 In–O and 4 Zn–O", "bonds_made": "2 In–O and 4 Zn–O"}, "atoms_within_3.5_Å_xyz": "H 0.00 0.00 0.00; Zn 0.81 1.06 0.90; Ga -0.02 -0.89 -1.52; O -0.55 -2.26 -0.38; O -0.36 0.90 -2.26; O -0.32 1.29 2.47; Zn -2.25 -1.78 0.36; O 1.73 -1.30 -1.96; O 1.60 2.49 -0.06; Ga -1.93 1.67 -1.62; O 2.37 0.21 1.97; O 0.26 -1.96 2.68; Ga -1.98 0.59 2.61; O -2.96 -0.45 1.49; O -3.04 0.24 -1.41; O -1.95 2.77 -0.17", "H's_wavenumbers_cm⁻¹": [1801, 806, 527], "highest_filled_Kohn–Sham_level_with_over_8%_on_H,_where_near_or_over_the_valence_edge_eV": {"r²SCAN": -0.84, "HSE06": -1.83, "DD-PBE0": -2.8, "HISS": -2.64, "HSE06, relaxed": -1.86}, "formation_energy_eV": {"r²SCAN": 1.31, "HSE06": 1.15, "DD-PBE0": 0.72, "HISS": 0.71, "HSE06, relaxed": 1.12}, "of_which_the_images'_correction_in_r²SCAN_eV": 0.18, "a_lower_form_one_hop_away": {"hop": "H moves among the metals", "barrier_in_r²SCAN_eV": 0.25, "formation_energy_eV": {"r²SCAN": 0.71, "HSE06": 0.65, "DD-PBE0": 0.24, "HISS": 0.33, "HSE06, relaxed": 0.61}}}, {"charge": "−1", "searched_as": "a hydroxyl beside two trapped electrons", "starting_structures": "95, of which 44 gave electrons to the conduction band, 17 went to another place or bonding and 12 trapped their charge elsewhere in the film", "hydrogen_is": "a hydroxyl", "hydrogen": [{"nearest_O_Å": 0.989, "next_O_Å": 1.8, "between_those_O_Å": 2.76, "nearest_O's_metals": "Zn at 2.10 Å (4 O), Zn at 2.13 Å (4 O), In at 2.19 Å (5 O)", "Bader_charge_e": 0.62}], "trapped_electrons": {"of_the_highest_filled_level": "Ga with 3 O has 22% (and gains 0.76 e), Zn with 4 O has 16% (and gains 0.34 e), Zn with 4 O has 6% (and gains 0.09 e)", "closest_of_those_metals": "Ga–Zn at 2.45 Å, against 3.06 in the perfect film"}, "from_the_chosen_site_Å": 2.01, "film's_change": {"furthest_move": "O by 2.00 Å", "move_over_0.5_Å": "5 O and 1 In", "bonds_broken": "1 In–O, 1 Ga–O and 1 Zn–O", "bonds_made": "1 In–O and 1 Zn–O"}, "atoms_within_3.5_Å_xyz": "H 0.00 0.00 0.00; O 0.78 -0.32 0.52; O -1.67 0.40 -0.51; Zn 0.43 0.31 2.49; Zn 0.31 -2.28 1.19; Ga -1.78 -0.76 -1.95; O -0.09 -1.42 -2.46; In 2.93 0.02 0.29; Zn -1.68 2.33 -0.98; In 1.63 2.18 -1.69; Zn -2.94 1.07 0.95; O 2.69 0.33 -1.97; Ga -1.82 -1.69 2.26; O 0.31 2.29 2.49; O 2.62 2.15 0.26; O -0.06 3.28 -1.19", "H's_wavenumbers_cm⁻¹": [3255, 960, 904], "trapped_electrons'_Kohn–Sham_level_eV": {"r²SCAN": -0.62, "HSE06": -1.29, "DD-PBE0": -2.18, "HISS": -1.84, "HSE06, relaxed": -1.35}, "formation_energy_eV": {"r²SCAN": 0.93, "HSE06": 0.94, "DD-PBE0": 0.59, "HISS": 0.91, "HSE06, relaxed": 0.89}, "of_which_the_images'_correction_in_r²SCAN_eV": 0.07, "relaxed_at_+1,_in_r²SCAN_at_the_lower_cutoff": {"over_the_form_given_at_+1_eV": 0.71, "film's_furthest_atom_from_its_first_place_Å": 0.9}}], "level_(+1/−1)_from_the_conduction_edge_eV": {"r²SCAN": 1.08, "HSE06": 0.97, "DD-PBE0": 0.58, "HISS": 0.69, "HSE06, relaxed": 0.92}, "that_level_with_each_form_at_−1_eV": {"searched as H⁻ on metal": {"r²SCAN": 1.27, "HSE06": 1.07, "DD-PBE0": 0.65, "HISS": 0.69, "HSE06, relaxed": 1.03}, "searched as a hydroxyl beside two trapped electrons": {"r²SCAN": 1.08, "HSE06": 0.97, "DD-PBE0": 0.58, "HISS": 0.79, "HSE06, relaxed": 0.92}}, "that_level_with_the_lower_forms_one_hop_away_eV": {"r²SCAN": 0.97, "HSE06": 0.82, "DD-PBE0": 0.41, "HISS": 0.5, "HSE06, relaxed": 0.78}, "stable_charge_at_the_conduction_edge,_before_any_hop": {"r²SCAN": "+1", "HSE06": "+1", "DD-PBE0": "+1", "HISS": "+1", "HSE06, relaxed": "+1"}, "those_methods_agree_on_it": true, "notes": ["Adding this defect and undoing it lowered the cell by 0.51 eV in r²SCAN, so the search began again from the lower cell, in which the chosen O may have moved, and all values are counted from that.", "In the first form at −1, the film doesn't go back once the defect is undone, but in r²SCAN stays 0.13 eV over where it began.", "In the second form at −1, a start whose charge was trapped further off, and so doesn't count as this defect's, lay 0.8 eV lower in the search.", "In the second form at −1, the film doesn't go back once the defect is undone, but in r²SCAN stays 0.78 eV over where it began."], "note_on_the_runs": "A run of rough relaxations has up to four, with the time of all and the steps of the longest.", "run_times": ["rough r²SCAN relaxations of a search, in our DFT code, 91 runs (162 to 163 atoms): 50 to 617 s each on 8 vCPUs (AMD EPYC).", "relaxations with a learned potential, and not DFT, 6 runs (163 atoms): 5 to 7 s each on one shared H100.", "r²SCAN relaxation and single point, in our DFT code, 8 runs (162 to 163 atoms): 185 to 367 s each on 8 vCPUs (AMD EPYC, Intel Xeon).", "rough r²SCAN relaxations of a search, in our DFT code, 29 runs (162 to 163 atoms): 89 to 3,272 s each on 4 vCPUs (AMD EPYC, Intel Xeon).", "single points in HSE06, DD-PBE0, HISS, with the search for lower states, in our DFT code, 2 runs (162 to 163 atoms): 36 to 37 s each on one H200.", "HSE06 relaxation and single point, in our DFT code, 2 runs (162 to 163 atoms): 22 to 24 s each on one H200.", "r²SCAN force constants by finite differences, in our DFT code, 3 runs (163 atoms): 409 to 756 s each on 8 vCPUs (AMD EPYC, Intel Xeon).", "single points in HSE06, DD-PBE0, HISS, with the search for lower states, in our DFT code, 2 runs (163 atoms): 46 to 58 s each on one H100.", "HSE06 relaxation and single point, in our DFT code, 2 runs (163 atoms): 31 to 32 s each on one H100.", "the molecule H₂ in each method, in our DFT code (2 atoms): 43 s on one H200.", "single points in r²SCAN, HSE06, DD-PBE0, HISS, with the search for lower states, in our DFT code (162 atoms): 112 s on one H200.", "single points in HSE06, with the search for lower states, in our DFT code (162 atoms): 33 s on one H200.", "r²SCAN relaxation and single point, in our DFT code (162 atoms): 19 s on one H200."]}